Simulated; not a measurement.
{"material": "amorphous Si₆₆Al₂₂Ca₁₂ oxide", "nominal_atomic_percent": {"Al": 7.94, "Ca": 4.33, "O": 63.9, "Si": 23.83}, "how_its_cells_were_made": "The learned potential PET-MAD-S 1.6 cooled 6 melts of about 101 atoms (starting temperature 4000 to 4400 K) at 87 to 97 K/ps, with its pressure corrected to DFT's, to 45% of their starting temperature, and then to 300 K in a few ps. VASP, in r²SCAN+rVV10 without spin, then relaxed each glass's atoms and volume at 0 K. Springs kept the hot anions from pairing. So fast a quench leaves more disorder than a real glass has, and the composition may really crystallise or unmix.", "cell": "Number 5 of 6. One cell's values scatter about the glass's.", "atoms_in_the_cell": {"Al": 8, "Ca": 5, "O": 65, "Si": 24}, "structure": {"method": "A learned potential's quench, last relaxed in r²SCAN+rVV10 by our DFT code.", "cubic_cell_side_angstrom": 11.016, "positions_angstrom": {"Al": [[8.53, 9.1, 7.5], [10.89, 0.14, 10.65], [4.15, 9.0, 7.83], [6.9, 7.44, 9.26], [10.4, 4.01, 7.09], [9.23, 7.51, 3.62], [7.18, 11.01, 2.05], [6.41, 2.09, 4.65]], "Ca": [[2.39, 6.01, 5.87], [4.69, 9.85, 0.15], [4.27, 6.7, 10.74], [9.97, 0.82, 7.62], [0.72, 8.93, 6.02]], "O": [[0.34, 4.29, 10.8], [9.25, 0.07, 9.96], [4.03, 9.37, 4.11], [8.0, 7.72, 2.41], [4.64, 3.33, 8.43], [5.67, 7.98, 0.97], [4.8, 2.03, 10.81], [3.41, 2.44, 6.38], [4.47, 4.71, 5.95], [3.39, 0.95, 8.91], [0.64, 7.6, 10.09], [9.68, 0.12, 2.23], [6.66, 5.88, 6.32], [7.77, 10.4, 3.56], [1.41, 1.07, 6.94], [6.7, 4.48, 1.23], [5.41, 10.72, 2.25], [2.93, 8.59, 10.96], [10.01, 3.19, 8.65], [4.45, 4.87, 2.43], [10.12, 2.62, 6.0], [7.18, 1.48, 1.16], [7.0, 3.11, 10.04], [0.54, 9.8, 0.46], [5.14, 8.12, 9.05], [10.29, 2.52, 3.16], [6.05, 2.68, 6.23], [9.98, 0.45, 4.8], [4.81, 6.75, 4.44], [3.81, 7.96, 6.43], [10.14, 9.6, 7.37], [3.49, 0.87, 3.7], [1.33, 7.55, 1.69], [8.06, 2.19, 4.39], [7.74, 10.47, 6.62], [2.53, 3.1, 9.98], [2.52, 9.78, 7.91], [6.32, 5.71, 9.83], [5.1, 10.35, 7.23], [2.62, 2.97, 2.31], [2.16, 5.64, 9.31], [1.17, 0.81, 2.62], [2.71, 5.06, 0.67], [1.17, 7.14, 7.37], [7.52, 9.8, 0.69], [6.13, 8.81, 5.43], [8.63, 7.32, 5.24], [7.92, 7.43, 10.73], [10.11, 9.04, 3.93], [10.49, 6.4, 3.2], [10.85, 1.64, 0.53], [5.73, 0.34, 4.86], [0.77, 0.4, 9.2], [8.8, 4.79, 10.57], [5.66, 2.65, 3.16], [6.57, 0.42, 9.93], [10.62, 5.58, 8.73], [6.52, 4.89, 3.93], [8.04, 7.35, 7.75], [1.2, 3.91, 6.79], [7.59, 9.27, 9.04], [9.2, 5.12, 6.57], [1.95, 5.4, 3.19], [1.58, 2.43, 4.63], [1.56, 7.53, 4.45]], "Si": [[1.81, 2.5, 6.22], [2.9, 4.55, 2.22], [10.74, 1.37, 2.08], [4.65, 10.8, 3.66], [2.05, 0.25, 8.27], [10.11, 4.38, 9.76], [9.38, 10.42, 3.69], [9.62, 2.06, 4.59], [0.87, 6.63, 8.83], [4.71, 3.29, 6.8], [6.24, 10.29, 6.12], [7.19, 4.62, 10.66], [5.9, 4.15, 2.61], [6.44, 1.82, 10.8], [3.87, 2.37, 9.51], [1.88, 4.48, 10.42], [4.66, 8.23, 5.08], [8.21, 6.35, 6.42], [1.01, 6.82, 3.11], [2.23, 1.77, 3.31], [7.28, 8.04, 1.04], [7.83, 10.4, 10.15], [5.66, 5.55, 5.13], [1.36, 8.43, 0.31]]}}, "density": {"method": "The volume that VASP's r²SCAN+rVV10 gave after the learned potential's quench.", "known_error": "It was 4% from the measured density (root mean square) in 45 oxide glasses and dense films.", "g_per_cm3": 2.65}, "thermal_conductivity": {"method": "Calculated by the harmonic theory of Allen and Feldman, in r²SCAN+rVV10 without spin, by our plane-wave PAW DFT code. That relaxed the cell's atoms again at its volume, to 0.003 eV/Å, and found its force constants by perturbation theory, at 500 eV and Γ. They were interpolated to 4×4×4 wavevectors, with the long-ranged forces of the Born charges. A mode's diffusivity sums its couplings to the others by the heat flux, and we gave that sum's delta function a Gaussian's standard deviation of 1.4 meV, which is four spacings of the lower half of the modes. The modes have Bose–Einstein statistics, and the structure is frozen at every temperature. Anharmonicity, the long free paths of sound waves, any electrons' heat and a film's interfaces are left out.", "known_error": "It usually reads low, and it failed its check on films. For about 55 bulk oxide glasses at room temperature, it gave a median 0.8 of the measured value, and 0.65 to 1.1 for eight in ten. About a quarter of those were measured as diffusivities, which we multiplied by our own heat capacities. For 19 oxide and nitride films the median was 0.8 too, but that range was 0.5 to 1.6, and it predicted the changes between one laboratory's films no better than assuming none. In–Zn and In–Ga–Zn oxides read 0.45 to 0.75, and no oxide of Hf or Zr could be checked. Other temperatures are nearly unchecked, and the cold values can be much lower still, as Si₃N₄'s was at 100 K.", "at_300_k_w_per_m_k": 0.993, "along_x_y_and_z_at_300_k_w_per_m_k": [1.01, 0.905, 1.06], "by_temperature_w_per_m_k": {"100 K": 0.495, "150 K": 0.691, "200 K": 0.826, "250 K": 0.922, "300 K": 0.993, "400 K": 1.09, "500 K": 1.15, "600 K": 1.19}}, "dielectric_response": {"method": "Perturbation theory in r²SCAN+rVV10 by our DFT code, on a shifted 2×2×2 mesh, with the ions' part from the harmonic modes at Γ. One soft mode can dominate that part in a cell.", "known_error": "These weren't themselves checked against measurements. In 356 oxide cells both constants were a median 2% above those of a method in VASP, whose static constant erred by about 25% against measured oxides. That one was 1.6 to 1.8 times too high for five of nine films with much La or Zr, and only 0.4 to 0.6 of the four highest measured constants, those of Nb₂O₅, SrTa₂O₆, LaLuO₃ and a bismuth borate.", "electronic_dielectric_constant": 2.47, "static_dielectric_constant": 6.17, "mean_born_charges_e": {"Al": 2.73, "Ca": 2.35, "O": -1.69, "Si": 3.18}}, "run_times": ["r²SCAN+rVV10 relaxation, perturbation theory with a field and Allen–Feldman sums in our DFT code (102 atoms): 479 s on 16 vCPUs (AMD EPYC)."]}